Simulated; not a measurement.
{"formula": "Ta3AuC2", "space_group": "P6_3/mmc", "property": "optical response and colour of a metal", "method": {"name": "r²SCAN", "program": "dft", "known_error": "In our tests on 21 metals, its reflectance near 633 nm missed the measured one by 4 percentage points in the median, but by 19 to 28 in copper, TiN and AuAl₂, and in an earlier test by 38 in VN."}, "notes": ["The spectrum is that of independent particles, without local fields or spin–orbit coupling. The free electrons' damping isn't calculated, but taken as 0.1 eV. The transitions between bands are smeared by 0.1 eV, and their lifetimes, which would smooth peaks and dips, are left out.", "A reflectance is a flat surface's at normal incidence, and the colour is that of its mirror reflection in daylight. They and ε are means over polarisations. The film is free-standing and has that mean ε, and the sunlight is AM1.5G. The sphere is far smaller than the wavelength, and a value for a range is a mean over photon energy.", "The lowest plasmon is taken as the first energy at which ε₁ rises through zero with an ε₂ under 2, or under 5 if that zero is sharp. The strongest peak of energy loss can lie far higher. Over 8 eV ε₁ often grazes zero, so the plasmon can be many eV wide, and another zero could have counted. Its energy hasn't been tested against measurement."], "structure": {"cell": {"a": 3.191, "c": 18.537}, "sites": [["Ta", "2a", 0, 0, 0], ["Ta", "4f", "1/3", "2/3", 0.1302], ["Au", "2b", 0, 0, 0.25], ["C", "4f", "1/3", "2/3", 0.5718]], "relaxed_in": "r²SCAN", "starting_structure": "a calculated one from the Open Quantum Materials Database"}, "values": {"unscreened_plasma_energy_of_free_electrons_eV": 3.74, "polarisation_of_plasmon_and_onset": "none, as they are those of the mean ε", "lowest_plasmon_eV": 19.66, "interband_onset_eV": null, "reflectance_percent": {"450 nm": 50, "550 nm": 60, "633 nm": 61, "650 nm": 61}, "permittivity_at_633_nm": {"ε1": -4.2, "ε2": 28}, "interband_ε2": {"0.5 eV": 92, "0.75 eV": 79, "1 eV": 36, "1.25 eV": 27, "1.5 eV": 29, "2 eV": 27, "3 eV": 13, "5 eV": 11}, "plasmonic_quality_−ε1/ε2_at_633_nm": 0.15, "colour_CIELAB": {"L*": 81, "a*": -1, "b*": 8, "C*": 8}, "sunlight_absorbed_by_an_opaque_piece_percent": 39, "daylight_through_a_10_nm_film_percent": 20, "width_of_hyperbolic_range_eV": 0.0, "absorption_of_a_small_sphere_in_water_um2_per_um3": {"400 to 700 nm": 15, "700 to 1350 nm": 4.7}, "mean_interband_ε2_from_800_to_2500_nm": 50}, "ground_state": {"method": "r²SCAN", "program": "dft", "energy_above_hull_meV_per_atom": 54, "magnetic_order": "none"}, "notes_on_the_results": {"notes": ["The mean ε₁ first rises through zero at 1.31 eV, but with an ε₂ of 27 that is too damped to count as a plasmon. The lowest zero that is sharp, or has little loss, is the plasmon at 19.66 eV.", "Up to 8 eV, the mean ε₂ of the transitions between bands has a local peak of 11 at 5.1 eV. It is already over 1 at 0.3 eV, the lowest energy that is looked at, so no onset is given. A clear window, in which it stays under 1 just above the plasmon, is looked for only where the plasmon lies under 5 eV.", "At 633 nm, by axis, ε is −6.7 + 31i across c and 0.97 + 22i along c. Depending on the polarisation, it reflects 65% across c and 55% along c, a contrast of 10 points.", "Between 0.5 and 5 eV, a small sphere of it in water absorbs with its most prominent peak at 4.12 eV, where its cross-section for each volume is 47 μm² per μm³ and ε is −0.97 + 7.6i for the polarisation that absorbs most. The sphere's plasmon needs ε₁ near −3.5 and a small ε₂.", "From 2.61 eV to 4.17 eV, ε₁ is negative for one polarisation and positive for another, and that is the widest of several such stretches. But to count as hyperbolic it has to be larger in size than ε₂ in both, and no such range is 0.05 eV wide. Within that stretch it comes nearest at 2.92 eV, where ε is −3.0 + 14i across c and 2.7 + 13i along c."]}, "run_times": {"this_property": ["r²SCAN single point with independent-particle optics (12 atoms, 588 k-points, 150 bands, k·p interpolation between the k-points): 1.8 min on 4 vCPUs (AMD EPYC)."]}}